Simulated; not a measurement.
{"formula": "Ga2Te3", "space_group": "Cc", "property": "point defect", "of": {"defect": "Ga vacancy", "site": ["Ga", "4a", 0, 0.0866, 0]}, "method": {"name": "HSE06 supercell at one k-point, with the atoms held where r²SCAN+rVV10 left them after a search in PBEsol, and corrected for its size", "program": "VASP 6.6.1, with our DFT code for the band gap and the permittivities, and pydefect 0.10.1 for the correction", "known_error": "This sort of defect wasn't checked systematically, but donors' levels deeper than 0.1 eV were 0.3 eV from measured ones on average, and anion vacancies' 0.5 eV."}, "notes": ["Charges from +1 to −3 were calculated, in a supercell of 50 atoms whose images lie 11.7 Å apart. There, at one mean-value k-point, away from Γ, VASP relaxed 39 defect structures with PBEsol, and then, with r²SCAN+rVV10, the best at each charge that the defect held. A relaxation stops, often at its first step in the second functional, once it is predicted to gain under 4 meV more in the first or 8 meV in the second, and that gain is counted. One that runs out of steps may have up to 50 meV left. The size correction (after Kumagai and Oba) uses a static permittivity of 12.0 to 15.3 by axis. Of two sites it is on the one that is lowest at a charge of −3, by 0.02 eV in PBEsol. Its other charges were started only there, and on another site its levels may differ.", "Only the nearest neighbours are listed, so longer bonds may be left out.", "The remaining notes are on the crystal's structure and ground state.", "Without spin–orbit coupling, a narrow gap in r²SCAN+rVV10 of a compound of Sb, Te, Hg or Tl can be too wide as well as too narrow.", "With spin–orbit coupling a gap in r²SCAN+rVV10 is usually too narrow, so it needn't be nearer the real one than the gap without."], "caution": "Some of these results are doubtful; see the notes after them.", "structure": {"cell": {"a": 7.231, "b": 12.634, "c": 7.21, "beta": 108.83}, "sites": [["Ga", "4a", 0, 0.0866, 0], ["Ga", "4a", 0.0283, 0.2497, 0.5032], ["Te", "4a", 0.1275, 0.4176, 0.3581], ["Te", "4a", 0.1384, 0.2637, 0.8915], ["Te", "4a", 0.1697, 0.0772, 0.3873]], "relaxed_in": "r²SCAN+rVV10", "starting_structure": "a calculated one from the Materials Project"}, "values": {"host_band_gap_eV": 1.35, "stable_charges": [0, -1, -3], "further_charges_may_be_stable": true, "transition_levels": [{"charges": "0/-1", "above_valence_band_eV": null, "below_conduction_band_eV": null}, {"charges": "-1/-3", "above_valence_band_eV": 1.07, "below_conduction_band_eV": 0.28}]}, "ground_state": {"method": "r²SCAN+rVV10", "program": "our DFT code", "energy_above_hull_meV_per_atom": 0, "magnetic_order": "none"}, "notes_on_the_results": {"notes": ["VASP then ran HSE06 on six of the defect's structures and on the perfect cell, with the atoms held. Those are the states that were stable in r²SCAN or might become so, and the hybrid hasn't tested any other charge. The valence-band top is the perfect cell's highest level, moved by r²SCAN's step from its k-point to the true top, and the gap of 1.3 eV is HSE06's by our DFT code. These values leave out spin–orbit coupling, which narrows the ground state's gap by 0.16 eV.", "A carrier is widely spread in the hybrid. In so small a cell its exchange with itself and the size correction then make its level too deep, so that isn't settled. In our tests such acceptors came out 0.15 to 0.35 eV deeper than measured.", "As the Fermi level rises through the gap, the defect's charge goes from 0 to −1, then −3. (0/−1) isn't settled, and came out 0.21 eV above the valence-band top and 1.14 eV below the conduction-band bottom. (−1/−3) lies 1.07 eV above the valence-band top and 0.28 eV below the conduction-band bottom. It takes more than one electron at once, but there the charge −2 lies 0.10 eV higher, so near that a negative U isn't shown. No positive state was found to be stable in the gap (though the crossing (+1/0) lies only 0.09 eV inside the valence band).", "Counting from the valence-band top, the study from r²SCAN+rVV10's energies, in the same gap, has (0/−1) shallow, about 0.027 eV from the valence-band top by a hydrogen-like model; (−1/−3) at 0.93 eV.", "At a charge of −3, its 4 nearest Te (at first 2.55 to 2.67 Å away) move by up to 0.1 Å outwards and 0.2 Å inwards. At a charge of −1, its 4 nearest Te (at first 2.55 to 2.67 Å away) move by up to 0.6 Å inwards, and two Te have formed a bond of 2.85 Å. At a charge of 0, with one unpaired electron and 63% of the atoms' spin on two Te, one Te atom nearby moves 1.1 Å towards the site, and then has 1 Ga at 2.64 Å and 1 Te at 2.74 Å, while one other Te atom moves 0.7 Å towards the site.", "At a charge of 0 a carrier has a wide orbital, which in so small a cell gains up to 0.08 eV too much by exchange with itself, so it may be bound that much less.", "At a charge of −1 or above, the vacancy's holes can bond the anions around it in many ways. So further starting structures brought those anions together, or moved one towards the empty site. The most promising new structures, if any, were also relaxed in r²SCAN+rVV10, and count where it finds them clearly lower. A still lower one isn't ruled out. That near the conduction-band bottom, and at so high a charge, (−1/−3) may not lie in the gap at all, given the error of the correction for the cell's size."]}, "run_times": {"this_property": ["Our DFT code, r²SCAN single point, 2 runs (10 atoms): 14 s (36 k-points) and 27 s (5×5×5 k-mesh) on 4 vCPUs (AMD EPYC).", "Our DFT code, r²SCAN single point with band energies (10 atoms, 36 k-points, bands at 79 k-points): 18 s on 16 vCPUs (AMD EPYC).", "Our DFT code, r²SCAN single point with band energies, 3 runs (10 atoms): from 18 s (4×4×4 k-mesh, bands at 4 k-points) to 26 s (36 k-points, bands at 46 k-points) on 4 vCPUs (AMD EPYC), summing to 68 s.", "Our DFT code, HSE06 single point with band energies (10 atoms, 60 k-points, bands at 5 k-points): 5.0 min on 16 vCPUs (AMD EPYC).", "Our DFT code, r²SCAN DFPT Γ-point phonons, permittivity and Born charges with their ground state (10 atoms, 80 k-points, 6×6×6 k-mesh for the density and further k-points of its own for the field's response): 3.9 min on 16 vCPUs (AMD EPYC).", "pydefect, finite-size charge corrections, 44 runs: 1 to 3 s each on 4 vCPUs, summing to 1.9 min.", "Its runs, timed or not, include those on the perfect crystal, and the semilocal search for the defect's structures."]}}